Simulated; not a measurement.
{"material": "amorphous Hf₄₀Zr₃₆Al₂₄ oxide", "family": "amorphous high-κ oxides", "design": {"base": "Al", "second": "Zr", "second_percent": 36, "third": "Hf", "third_percent": 40, "fourth": null, "fourth_percent": 0, "nitrogen": 0}, "nominal_atomic_percent": {"Al": 8.33, "Hf": 13.89, "O": 65.28, "Zr": 12.5}, "method": "One cell of this glass, which learned potentials quenched from the melt and DFT then relaxed. One cell's values scatter about the glass's. Springs kept the hot anions from pairing. So fast a quench leaves more disorder than a real glass has, and the composition may really crystallise or unmix. VASP then calculated the cells in r²SCAN+rVV10 at one k-point, without spin. A cell counts as relaxed if no force is over 0.15 eV/Å. A learned potential proposes how the ions follow a strain or a field, and directions in which it slides are pinned. That can leave one cell's modulus a fifth too high. The moduli are Voigt's averages, an upper bound. Neighbours are counted within 1.32 times the cation's usual distance to its three nearest anions, and their means are over the cations. The mean bond length averages each kind of bond's median. The formation energy is from the elements' crystals and molecules, whose runs had their own cutoff and k-meshes, with no correction. The electrons' responses are plain r²SCAN's. The spectrum is of independent electrons on a finer mesh, with the empty bands raised by HSE06's shift. Tauc's line is fitted where α is 30,000 to 200,000 per cm, and no gap is given where it ends well below the cells' lowest transitions. The index is at 633 nm, from ε∞ in a finite field, with that spectrum's dispersion.", "check_against_measurements": {"summary": "Against measurements on dense films and bulk glasses of oxides and oxynitrides, this method's mean error, and its root-mean-square error in a change, were: density 1% low and 5% (45 cases); Young's modulus 18% low and 21% (29 cases); index 1% high and 3% (34 cases); dielectric constant κ 3% low and 37% (76 cases); Tauc gap 13% low and 23% (31 cases, and 1 with no value). Over amorphous materials of all sorts, they were 1% high and 2% for 50 bond lengths, and 1% high and 13% for 53 coordination numbers. No formation energy or thermal conductivity was compared.", "properties": {"density": {"bar": "met", "least_change_taken_as_resolved": "12%"}, "Young's modulus": {"bar": "missed, with an error in a change of 21% (23% among films), against a bar of 11% and 64% for predicting no change", "least_change_taken_as_resolved": "26%"}, "refractive index": {"bar": "missed, with an error in a change of 4.1% among films, against a bar of 3.5% and 19% for predicting no change", "least_change_taken_as_resolved": "7%"}, "dielectric constant κ": {"bar": "missed, with an error in a change of 37% (45% among films), against a bar of 15% and 90% for predicting no change", "least_change_taken_as_resolved": "57%"}, "Tauc gap": {"bar": "missed, with an error in a change of 23%, against a bar of 9% and 39% for predicting no change", "least_change_taken_as_resolved": "26%"}, "mean bond length": {"bar": "missed, with an error in a change of 2.7% among films, against a bar of 2% and 22% for predicting no change", "least_change_taken_as_resolved": "4%"}, "mean coordination number": {"bar": "missed, with an error in a change of 13% (15% among films), against a bar of 10% and 69% for predicting no change", "least_change_taken_as_resolved": "17%"}}}, "known_limit": "In the comparison with measurements, five of nine films with much La or Zr had a calculated κ of 1.6 to 1.8 times the measured one, though two of LaLuO₃ had a third too little. So a rise in κ that comes from adding either may not be real.", "atoms_in_the_cell": {"Al": 8, "Hf": 14, "O": 64, "Zr": 12}, "density_g_per_cm3": 7.053, "youngs_modulus_gpa": 145.098, "mean_coordination": 6.088, "mean_bond_length_angstrom": 2.058, "formation_energy_ev_per_atom": -3.587, "static_dielectric_constant": 20.218, "refractive_index": 2.094, "tauc_gap_ev": 5.216, "bulk_modulus_gpa": 155.469, "shear_modulus_gpa": 53.962, "electronic_dielectric_constant": 4.254, "hse06_gap_between_levels_at_gamma_ev": 5.043, "failures": [], "structure_from_the_learned_potential": {"cubic_cell_side_angstrom": 10.472, "positions_angstrom": {"Al": [[9.62, 8.202, 10.208], [3.1, 1.221, 4.548], [5.656, 4.659, 5.459], [7.852, 3.672, 1.386], [4.571, 8.335, 2.887], [3.657, 5.839, 2.398], [1.738, 7.598, 1.013], [4.461, 6.869, 6.537]], "Hf": [[5.415, 9.564, 5.402], [9.817, 4.663, 6.523], [1.615, 10.113, 9.644], [7.547, 2.702, 7.432], [2.663, 2.964, 2.133], [2.22, 4.491, 5.348], [6.137, 2.156, 3.18], [10.459, 5.067, 0.863], [4.354, 0.317, 0.504], [0.453, 0.044, 2.343], [5.225, 3.969, 10.438], [7.137, 6.076, 2.871], [7.489, 5.778, 9.339], [9.699, 3.265, 3.77]], "O": [[4.135, 2.273, 3.48], [7.218, 9.273, 6.351], [4.997, 8.432, 7.393], [5.04, 8.719, 1.178], [0.275, 0.871, 0.433], [7.864, 7.554, 1.828], [3.99, 5.266, 5.812], [6.224, 4.229, 3.833], [8.835, 10.055, 2.567], [7.536, 7.663, 8.423], [0.615, 3.087, 5.483], [8.864, 4.823, 2.422], [6.859, 5.18, 0.89], [9.33, 8.594, 5.153], [1.062, 3.723, 9.985], [9.954, 1.155, 4.173], [8.262, 1.346, 9.056], [5.438, 6.139, 9.541], [2.515, 10.397, 1.059], [0.651, 3.563, 2.166], [3.483, 0.593, 9.048], [5.791, 3.241, 6.488], [2.984, 7.458, 2.267], [6.27, 8.824, 3.655], [9.886, 6.707, 6.875], [9.254, 6.443, 10.199], [9.011, 3.73, 0.07], [3.042, 2.719, 5.909], [2.093, 8.997, 7.089], [8.497, 3.47, 5.457], [3.761, 9.872, 3.756], [8.333, 6.403, 4.496], [6.713, 3.738, 9.066], [4.129, 7.918, 5.107], [8.076, 5.1, 7.496], [1.368, 4.981, 7.313], [5.822, 9.79, 9.681], [2.79, 8.387, 9.977], [0.909, 8.935, 3.507], [4.144, 0.518, 5.95], [3.938, 3.565, 8.772], [6.578, 0.796, 4.617], [6.274, 2.883, 1.23], [8.188, 2.436, 2.691], [3.266, 6.61, 8.01], [1.433, 6.273, 10.229], [5.91, 0.548, 1.873], [1.843, 1.42, 3.091], [0.52, 6.579, 2.136], [0.173, 5.118, 4.597], [1.526, 7.067, 5.375], [2.834, 4.637, 3.397], [1.683, 0.405, 5.401], [0.834, 1.041, 8.328], [6.172, 1.104, 7.696], [8.776, 0.798, 6.529], [3.907, 2.328, 0.682], [6.16, 6.293, 6.082], [0.154, 8.669, 8.807], [5.164, 6.533, 2.913], [0.464, 8.839, 0.815], [8.336, 9.398, 10.269], [9.716, 3.034, 7.728], [3.555, 4.875, 0.895]], "Zr": [[8.411, 10.315, 4.62], [10.326, 7.086, 4.031], [4.658, 7.984, 9.322], [4.306, 1.907, 7.433], [0.229, 1.359, 6.39], [1.239, 7.375, 7.615], [10.032, 2.199, 9.608], [7.96, 7.317, 6.388], [7.141, 9.374, 1.503], [2.45, 4.861, 9.092], [2.304, 8.958, 5.041], [7.389, 10.034, 8.453]]}}, "structure_relaxed_by_dft": {"cubic_cell_side_angstrom": 10.44, "positions_angstrom": {"Al": [[9.578, 8.189, 10.197], [3.084, 1.221, 4.536], [5.636, 4.64, 5.438], [7.829, 3.665, 1.386], [4.556, 8.303, 2.907], [3.638, 5.822, 2.383], [1.747, 7.584, 0.996], [4.446, 6.843, 6.499]], "Hf": [[5.402, 9.542, 5.409], [9.779, 4.656, 6.492], [1.601, 10.099, 9.619], [7.523, 2.683, 7.379], [2.66, 2.948, 2.107], [2.195, 4.495, 5.322], [6.125, 2.15, 3.175], [10.43, 5.058, 0.838], [4.343, 0.288, 0.513], [0.457, 0.054, 2.344], [5.212, 3.951, 10.396], [7.125, 6.059, 2.876], [7.476, 5.737, 9.319], [9.689, 3.249, 3.745]], "O": [[4.126, 2.261, 3.458], [7.211, 9.242, 6.335], [4.987, 8.406, 7.338], [5.045, 8.687, 1.192], [0.249, 0.873, 0.438], [7.931, 7.53, 1.868], [3.974, 5.245, 5.786], [6.214, 4.219, 3.814], [8.811, 10.037, 2.571], [7.49, 7.628, 8.416], [0.614, 3.087, 5.458], [8.846, 4.811, 2.417], [6.837, 5.174, 0.9], [9.313, 8.56, 5.14], [1.06, 3.717, 9.951], [9.921, 1.152, 4.174], [8.226, 1.341, 9.031], [5.424, 6.099, 9.514], [2.484, 10.389, 1.081], [0.644, 3.539, 2.137], [3.454, 0.598, 9.024], [5.767, 3.223, 6.456], [2.976, 7.445, 2.263], [6.277, 8.786, 3.656], [9.852, 6.693, 6.891], [9.222, 6.436, 10.172], [8.962, 3.755, 0.044], [3.021, 2.705, 5.888], [2.084, 8.966, 7.08], [8.465, 3.444, 5.431], [3.759, 9.854, 3.741], [8.323, 6.354, 4.507], [6.69, 3.707, 9.033], [4.121, 7.886, 5.059], [8.038, 5.082, 7.463], [1.356, 4.971, 7.287], [5.762, 9.763, 9.62], [2.801, 8.384, 9.96], [0.906, 8.907, 3.495], [4.102, 0.493, 5.939], [3.934, 3.55, 8.735], [6.549, 0.793, 4.617], [6.252, 2.884, 1.24], [8.177, 2.421, 2.67], [3.276, 6.592, 7.98], [1.419, 6.286, 10.143], [5.909, 0.55, 1.861], [1.827, 1.438, 3.11], [0.557, 6.542, 2.11], [0.176, 5.107, 4.575], [1.522, 7.031, 5.355], [2.823, 4.614, 3.373], [1.667, 0.398, 5.386], [0.822, 1.044, 8.305], [6.14, 1.084, 7.652], [8.736, 0.798, 6.527], [3.91, 2.313, 0.667], [6.139, 6.268, 6.055], [0.145, 8.663, 8.796], [5.15, 6.506, 2.901], [0.461, 8.813, 0.823], [8.29, 9.374, 10.252], [9.683, 3.029, 7.698], [3.527, 4.869, 0.873]], "Zr": [[8.377, 10.274, 4.621], [10.294, 7.069, 3.99], [4.659, 7.947, 9.276], [4.272, 1.896, 7.416], [0.228, 1.357, 6.37], [1.228, 7.347, 7.626], [9.986, 2.198, 9.578], [7.938, 7.281, 6.377], [7.134, 9.334, 1.534], [2.456, 4.847, 9.058], [2.298, 8.927, 5.03], [7.359, 10.007, 8.424]]}}, "run_times": ["melt and quench on the learned potential PET-MAD-S 1.6 (with VASP's single points, to correct its pressure), 6 runs (98 to 103 atoms): 7,278 to 8,952 s each on 4 vCPUs (AMD EPYC).", "r²SCAN+rVV10 relaxation in VASP, 6 runs (98 to 103 atoms): 298 to 648 s each on 16 vCPUs (AMD EPYC, Intel Xeon).", "r²SCAN response to a field in VASP, 4 runs (98 to 101 atoms): 1,579 to 8,934 s each on 16 vCPUs (AMD EPYC).", "r²SCAN+rVV10 force constants in VASP, 4 runs (98 to 101 atoms): 487 to 763 s each on 16 vCPUs (AMD EPYC).", "r²SCAN+rVV10 elastic constants in VASP, 5 runs (98 to 103 atoms): 672 to 2,338 s each on 16 vCPUs (AMD EPYC, Intel Xeon).", "HSE06 levels in VASP, 4 runs (98 to 101 atoms): 197 to 285 s each on 16 vCPUs (AMD EPYC).", "r²SCAN optical spectrum in VASP, 4 runs (98 to 101 atoms): 592 to 653 s each on 16 vCPUs (AMD EPYC, Intel Xeon).", "r²SCAN+rVV10 elastic constants in VASP, with no result: 1,255 s on 16 vCPUs (AMD EPYC)."]}